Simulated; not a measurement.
{"formula": "V2O5", "space_group": "Pmmn", "property": "infrared spectrum", "method": {"name": "r²SCAN+rVV10, from the harmonic vibrations at Γ and the Born charges, with the response to a field in r²SCAN", "program": "dft", "known_error": "In our tests of r²SCAN on 200 measured infrared and Raman lines of 41 crystals, half of the frequencies were within 1.6% and nine in ten within 7%, soft ones worst, but no intensity was compared with a measurement."}, "notes": ["By symmetry, the optical modes are 7Ag + 3B1g + 4B2g + 7B3g, seen in Raman spectra alone; 6B1u + 6B2u + 3B3u, seen in infrared spectra alone; and 3Au, seen in neither.", "Only a few kinds of bond are examined in naming a mode's motion, so it may also stretch others.", "The lines are at their harmonic, transverse frequencies. Stability away from Γ wasn't calculated. Intensities are areas, averaged over directions and for a mole of the formula as it's written. A relative one has the largest as 100, and is null where symmetry forbids the line. Brackets give the direction of the field that is absorbed. Only the main shares of the kinetic energy are given.", "The remaining notes are on the crystal's structure and ground state.", "A real form can lie above another if it is made at high pressure or temperature. DFT can also misrank two forms, as r²SCAN puts rutile above anatase, and hcp Co above bcc.", "In our tests on thirteen oxides of pentavalent V, the gap in r²SCAN was from 13% narrower than the measured one to 30% wider, and more often wider."], "caution": "The crystal's structure or ground state is in some doubt; see the notes after the results.", "values": {"infrared_active_lines": 15, "strongest_line_cm-1": 499, "its_intensity_km_per_mol": 4125, "total_intensity_km_per_mol": 12105, "highest_polar_longitudinal_frequency_cm-1": 1104, "lines": [{"frequency_cm-1": 64, "symmetry": "Au", "relative_intensity": null, "raman_active": false, "kinetic_energy": "V 62%, O 38%"}, {"frequency_cm-1": 84, "symmetry": "B2u (∥ b)", "relative_intensity": 0, "raman_active": false, "kinetic_energy": "V 55%, O 45%"}, {"frequency_cm-1": 115, "symmetry": "Ag", "relative_intensity": null, "raman_active": true, "kinetic_energy": "O 51%, V 49%"}, {"frequency_cm-1": 153, "symmetry": "B1g", "relative_intensity": null, "raman_active": true, "kinetic_energy": "V 69%, O 31%"}, {"frequency_cm-1": 153, "symmetry": "B3g", "relative_intensity": null, "raman_active": true, "kinetic_energy": "V 62%, O 38%"}, {"frequency_cm-1": 155, "symmetry": "B2g", "relative_intensity": null, "raman_active": true, "kinetic_energy": "V 69%, O 31%"}, {"frequency_cm-1": 162, "symmetry": "B1u (∥ c)", "relative_intensity": 0, "raman_active": false, "kinetic_energy": "O 83%, V 17%"}, {"frequency_cm-1": 206, "symmetry": "B3g", "relative_intensity": null, "raman_active": true, "kinetic_energy": "O 64%, V 36%"}, {"frequency_cm-1": 210, "symmetry": "Ag", "relative_intensity": null, "raman_active": true, "kinetic_energy": "O 87%"}, {"frequency_cm-1": 214, "symmetry": "B3u (∥ a)", "relative_intensity": 6, "raman_active": false, "kinetic_energy": "O 98%"}, {"frequency_cm-1": 227, "symmetry": "B2g", "relative_intensity": null, "raman_active": true, "kinetic_energy": "O 99%"}, {"frequency_cm-1": 283, "symmetry": "B2u (∥ b)", "relative_intensity": 0, "raman_active": false, "kinetic_energy": "O 91%"}, {"frequency_cm-1": 287, "symmetry": "Au", "relative_intensity": null, "raman_active": false, "kinetic_energy": "O 77%, V 23%"}, {"frequency_cm-1": 295, "symmetry": "B3u (∥ a)", "relative_intensity": 15, "raman_active": false, "kinetic_energy": "O 72%, V 28%"}, {"frequency_cm-1": 298, "symmetry": "B1g", "relative_intensity": null, "raman_active": true, "kinetic_energy": "O 72%, V 28%"}, {"frequency_cm-1": 299, "symmetry": "B2g", "relative_intensity": null, "raman_active": true, "kinetic_energy": "O 73%, V 27%"}, {"frequency_cm-1": 308, "symmetry": "B1u (∥ c)", "relative_intensity": 0, "raman_active": false, "kinetic_energy": "O 77%, V 23%"}, {"frequency_cm-1": 320, "symmetry": "Ag", "relative_intensity": null, "raman_active": true, "kinetic_energy": "O 93%"}, {"frequency_cm-1": 327, "symmetry": "B3g", "relative_intensity": null, "raman_active": true, "kinetic_energy": "O 86%"}, {"frequency_cm-1": 337, "symmetry": "B2u (∥ b)", "relative_intensity": 60, "raman_active": false, "kinetic_energy": "O 64%, V 36%"}, {"frequency_cm-1": 364, "symmetry": "B3g", "relative_intensity": null, "raman_active": true, "kinetic_energy": "O 52%, V 48%"}, {"frequency_cm-1": 366, "symmetry": "B1u (∥ c)", "relative_intensity": 0, "raman_active": false, "kinetic_energy": "O 97%"}, {"frequency_cm-1": 411, "symmetry": "Ag", "relative_intensity": null, "raman_active": true, "kinetic_energy": "O 77%, V 23%"}, {"frequency_cm-1": 432, "symmetry": "B2u (∥ b)", "relative_intensity": 28, "raman_active": false, "kinetic_energy": "O 83%, V 17%"}, {"frequency_cm-1": 479, "symmetry": "Ag", "relative_intensity": null, "raman_active": true, "kinetic_energy": "O 55%, V 45%"}, {"frequency_cm-1": 481, "symmetry": "B1u (∥ c)", "relative_intensity": 4, "raman_active": false, "kinetic_energy": "O 69%, V 31%"}, {"frequency_cm-1": 494, "symmetry": "Au", "relative_intensity": null, "raman_active": false, "kinetic_energy": "O 85%, V 15%", "motion": "stretches V–O"}, {"frequency_cm-1": 499, "symmetry": "B3u (∥ a)", "relative_intensity": 100, "raman_active": false, "kinetic_energy": "O 86%", "motion": "stretches V–O"}, {"frequency_cm-1": 503, "symmetry": "B3g", "relative_intensity": null, "raman_active": true, "kinetic_energy": "O 98%"}, {"frequency_cm-1": 543, "symmetry": "Ag", "relative_intensity": null, "raman_active": true, "kinetic_energy": "O 61%, V 39%"}, {"frequency_cm-1": 636, "symmetry": "B1u (∥ c)", "relative_intensity": 0, "raman_active": false, "kinetic_energy": "O 53%, V 47%"}, {"frequency_cm-1": 703, "symmetry": "B1g", "relative_intensity": null, "raman_active": true, "kinetic_energy": "O 97%", "motion": "stretches V–O"}, {"frequency_cm-1": 703, "symmetry": "B2g", "relative_intensity": null, "raman_active": true, "kinetic_energy": "O 97%", "motion": "stretches V–O"}, {"frequency_cm-1": 796, "symmetry": "B2u (∥ b)", "relative_intensity": 49, "raman_active": false, "kinetic_energy": "O 95%", "motion": "stretches V–O"}, {"frequency_cm-1": 975, "symmetry": "B3g", "relative_intensity": null, "raman_active": true, "kinetic_energy": "O 83%, V 17%", "motion": "stretches V–O"}, {"frequency_cm-1": 1016, "symmetry": "B2u (∥ b)", "relative_intensity": 0, "raman_active": false, "kinetic_energy": "O 78%, V 22%", "motion": "stretches V–O"}, {"frequency_cm-1": 1019, "symmetry": "B1u (∥ c)", "relative_intensity": 28, "raman_active": false, "kinetic_energy": "O 77%, V 23%", "motion": "stretches V–O"}, {"frequency_cm-1": 1035, "symmetry": "B3g", "relative_intensity": null, "raman_active": true, "kinetic_energy": "O 78%, V 22%", "motion": "stretches V–O"}, {"frequency_cm-1": 1036, "symmetry": "Ag", "relative_intensity": null, "raman_active": true, "kinetic_energy": "O 76%, V 24%", "motion": "stretches V–O"}]}, "structure": {"origin_choice": 2, "cell": {"a": 3.535, "b": 11.564, "c": 4.222}, "sites": [["V", "4e", 0.25, 0.1018, 0.1118], ["O", "2a", 0.25, 0.25, 0.0064], ["O", "4e", 0.25, 0.1032, 0.4852], ["O", "4e", 0.25, 0.5687, 0.9962]], "relaxed_in": "r²SCAN+rVV10", "starting_structure": "a calculated one from the Materials Project"}, "measured": ["The measured highest Raman-active phonon that isn't an LO mode is 994 cm⁻¹, by Raman spectroscopy, on a powder (Ruan et al., Nature Communications, 2022).", "A measured frequency includes anharmonicity, which a harmonic one leaves out, and a mode that the measurement doesn't see can lie higher."], "ground_state": {"method": "r²SCAN+rVV10", "program": "dft", "energy_above_hull_meV_per_atom": 13, "magnetic_order": "none"}, "notes_on_the_results": {"notes": ["The Born charges, as means over directions and each element's atoms, are 5.59 for V and −2.23 for O. A line's dipole needn't follow from the mean Born charges, since their principal values run from 3.62 to 6.79 for V and from −7.09 to −0.60 for O.", "The remaining notes are on the crystal's structure and ground state.", "The crystal's relaxation began in space group Pnma with 28 atoms in the primitive cell, and ended within 0.03 Å of the higher symmetry of space group Pmmn.", "The crystal lies 13 meV per atom above another structure of this formula, one from our own calculations in space group P4/n."]}, "run_times": {"this_property": ["r²SCAN+rVV10 finite-difference Γ-point phonons with their ground state (14 atoms, 100 k-points): 48 s on 16 vCPUs (AMD EPYC).", "r²SCAN DFPT permittivity and Born charges with their ground state (14 atoms, 100 k-points, further k-points of its own for the field's response): 12 s on 16 vCPUs (AMD EPYC).", "Together these used 16 vCPU-minutes."]}}